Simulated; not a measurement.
{"formula": "ScPdAuGa", "space_group": "F-43m", "property": "Mössbauer parameters", "of": {"nucleus": "197Au"}, "method": {"name": "r²SCAN", "program": "dft", "known_error": "In our tests on ten salts, and no alloy, its splittings missed the measured ones by 0.4 mm/s on average, and by as much where they were small."}, "notes": ["The parameters are for atoms at rest. They are calculated with harder PAW data than usual. Velocities are for the γ ray of 77.3 keV.", "The line was fitted to shifts from −1.47 to +2.45 mm/s, so one outside that range may be further off.", "The values leave out spin–orbit coupling."], "structure": {"cell": {"a": 6.449}, "sites": [["Sc", "4a", 0, 0, 0], ["Pd", "4c", 0.25, 0.25, 0.25], ["Au", "4d", 0.75, 0.75, 0.75], ["Ga", "4b", 0.5, 0.5, 0.5]], "relaxed_in": "r²SCAN", "starting_structure": "a calculated one from the Open Quantum Materials Database"}, "values": {"sites": {"Au": {"isomer_shift_mm_per_s": null, "quadrupole_splitting_mm_per_s": 0}}}, "ground_state": {"method": "r²SCAN", "program": "dft", "energy_above_hull_meV_per_atom": 90, "magnetic_order": "none"}, "notes_on_the_results": {"notes": ["At Au the isomer shift comes out as +4.42 mm/s.", "By Löwdin's projections, Au's d orbitals hold 9.57 electrons. These counts move charge from anions to cations, so they compare only between sites with like neighbours, and to about 0.03 electron.", "The isomer shift is against a source in Pt, from the density at the nucleus by a straight line that is fitted to the measured shifts of 12 sites. It misses those by nearly a fifth of their range, so the shift isn't given as a value."]}, "run_times": {"this_property": ["r²SCAN single point with electric field gradients, 2 runs (4 atoms, 800 eV cutoff): 25 s (18×18×18 k-mesh) and 97 s (25×25×25 k-mesh) on 4 vCPUs.", "r²SCAN single point (4 atoms, 15×15×15 k-mesh): 8 s on 4 vCPUs (AMD EPYC).", "Together these used 8.7 vCPU-minutes."]}}